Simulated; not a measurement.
{"formula": "La4IrAl", "space_group": "F-43m", "property": "relaxed structure and formation energy", "method": {"name": "r²SCAN", "program": "dft", "known_error": "On alloys and other crystals with few anions or none in our tests, it missed measured formation enthalpies by 0.05 eV per atom and volumes by 1.5% on average. Its competing phases and elements may have used any of our builds. Put on one zero, their energies agreed within 0.13 meV per atom in nine of ten, but about one magnetic run in fifty ended in another state."}, "notes": ["A learned potential took the relaxation's first steps, and DFT finished it. No distortion of lower symmetry was looked for, except any that an order of spins or orbitals brings, so the crystal may be unstable against one.", "The values with spin–orbit coupling rest on a further run, with no atom moved and the spins started along c. All the others leave it out.", "The hull is built from a list of measured and predicted phases of these elements, in the same method. Most of those were relaxed by a learned potential and then loosely by DFT, which in a few left the potential's cell as it was.", "In our tests the cohesive energies of 22 transition metals missed by 0.4 eV per atom on average, and a compound carries its elements' errors in proportion.", "The states at the Fermi level are averaged over about 0.1 eV.", "A label such as La1 counts that element's sites, in the structure's order.", "The formation energy is relative to double hcp La, fcc Ir and fcc Al.", "Our list of phases has no other structure of this formula, so none was compared."], "caution": "Some of these results are doubtful; see the notes after them.", "structure": {"cell": {"a": 14.155}, "sites": [["La", "16e", 0.0988, 0.0988, 0.0988], ["La", "24f", 0.3117, 0, 0], ["La", "24g", 0.5545, 0.25, 0.25], ["Ir", "16e", 0.8901, 0.8901, 0.8901], ["Al", "16e", 0.3227, 0.3227, 0.3227]], "relaxed_in": "r²SCAN", "before_relaxation": {"source": "a calculated one from the Alexandria database", "space_group": "F-43m", "cell": {"a": 14.147}, "sites": [["La", "16e", 0.0996, 0.0996, 0.0996], ["La", "24f", 0.3122, 0, 0], ["La", "24g", 0.5532, 0.25, 0.25], ["Ir", "16e", 0.8904, 0.8904, 0.8904], ["Al", "16e", 0.3232, 0.3232, 0.3232]]}}, "values": {"formation_energy_eV_per_atom": -0.51, "energy_above_hull_meV_per_atom": 4, "cohesive_energy_eV_per_atom": 4.92, "band_gap_eV": 0.0, "states_at_fermi_level_per_eV_per_atom": 0.98, "unenhanced_sommerfeld_coefficient_mJ_per_K2_per_mol_of_atoms": 2.31, "density_g_per_cm3": 7.26, "volume_Å3_per_atom": 29.54, "magnetic_order": "ferromagnetic", "kind_of_order_is_decided_in_this_method": false, "net_moment_μB_per_formula_unit": 0.45, "formation_energy_with_spin_orbit_eV_per_atom": -0.501, "band_gap_with_spin_orbit_eV": 0.0, "states_at_fermi_level_with_spin_orbit_per_eV_per_atom": 1.0, "dimensions_of_bonding": 3, "is_polar": false, "nearest_neighbours_Å": {"Al–Al": 2.91, "La–Ir": 2.91, "La–Al": 3.54}, "neighbours": {"La1": "3 Ir at 2.96 Å, 3 Al at 3.54 Å and 9 La (3 at 3.60, 3 at 3.72 and 3 at 3.95 Å)", "La2": "2 Al at 3.55 Å, 10 La (2 at 3.60, 4 at 3.73 and 4 at 3.77 Å) and 2 Ir at 3.61 Å", "La3": "2 Ir at 2.91 Å (149° apart), 2 Al at 3.59 Å and 10 La (2 at 3.72, 4 at 3.73 and 4 at 3.91 Å)", "Ir": "9 La (3 at 2.91, 3 at 2.96 and 3 at 3.61 Å)", "Al": "3 Al at 2.91 Å and 9 La (3 at 3.54, 3 at 3.55 and 3 at 3.59 Å) [icosahedron]"}, "lowest_mixture_of_other_formulas": [{"formula": "La5Ir2", "space_group": "C2/c", "share_of_atoms": 0.583, "formation_energy_eV_per_atom": -0.608, "structure_is_from": "the Materials Project"}, {"formula": "LaAl", "space_group": "Cmcm", "share_of_atoms": 0.25, "formation_energy_eV_per_atom": -0.466, "structure_is_from": "the Materials Project"}, {"formula": "La3Al", "space_group": "P6_3/mmc", "share_of_atoms": 0.167, "formation_energy_eV_per_atom": -0.259, "structure_is_from": "the Materials Project"}], "energy_above_that_mixture_meV_per_atom": 4}, "notes_on_the_results": {"notes": ["The relaxed crystal is itself among the listed phases, one from Alexandria.", "The magnetic order is undecided, since the lowest states are too close to rank with confidence. DFT often gives a metal weak moments that the real one lacks, so this one's may not be real."]}, "run_times": {"relaxation_and_ground_state": ["The learned potential PET-MAD, first guess at the structure, which DFT may not use (24 atoms): 10 s on 4 vCPUs (AMD EPYC).", "r²SCAN single point, 11 runs: from 34 s (24 atoms, 16 k-points, spin-polarised) to 9.0 min (24 atoms, 4×4×4 k-mesh, spin-polarised, light settings) on 4 vCPUs, summing to 42 min.", "r²SCAN single point (48 atoms, 32 k-points, spin-polarised, light settings): 15 s on one H100 GPU.", "r²SCAN relaxation (24 atoms, 4×4×4 k-mesh, spin-polarised, 5 steps): 3.1 min on 4 vCPUs (AMD EPYC 9R45).", "r²SCAN single point (48 atoms, 32 k-points, spin-polarised, light settings): 64 min on 4 vCPUs (Intel Xeon).", "r²SCAN single point with band energies (24 atoms, 5×5×5 k-mesh, bands at 32 k-points, spin-polarised): 6.9 min on 4 vCPUs (AMD EPYC 9R45).", "r²SCAN single point with density of states (24 atoms, 3×3×3 k-mesh, 6×6×6 k-mesh for the density of states, spin-polarised): 3.4 min on 4 vCPUs (Intel Xeon 6975P-C).", "r²SCAN+SOC single point with density of states (24 atoms, 3×3×3 k-mesh, 6×6×6 k-mesh for the density of states): 42 s on one H100 GPU.", "Together these used 8.0 vCPU-hours and 57 s of an H100."]}}